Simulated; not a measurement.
{"formula": "C4H10CdN6OS2", "space_group": "P2/c", "property": "Bader charges", "method": {"name": "r²SCAN+rVV10, with Bader's analysis of the density", "program": "our DFT code", "known_error": "In our tests on over 100 crystals, our DFT code's and VASP's mean charges of an element differed by 0.01 e in the median, and by about 0.3 e at most, in perchlorates, where our DFT code's match a calculation with all the electrons."}, "notes": ["Sites are numbered by element in the order of the structure's list, and are given only where an element's atoms differ by 0.05 e or more.", "A Bader charge is not an oxidation state: in a salt it's usually smaller, and in an alloy it also counts how the atoms share the space.", "Our own script averages the atoms' charges, and gives any maximum of the density on a bond between two like atoms of a non-metal or metalloid to those atoms.", "The remaining notes are on the crystal's structure and ground state.", "In a crystal of molecules, the gap in r²SCAN+rVV10 was typically 35 to 45% narrower than by G₀W₀ in our tests."], "structure": {"cell": {"a": 10.621, "b": 3.855, "c": 15.643, "beta": 123.03}, "sites": [["Cd", "2e", 0, 0.069, 0.25], ["C", "4g", 0.218, 0.2139, 1.001], ["C", "4g", 0.2297, 0.2258, 0.2957], ["O", "2f", 0.5, 0.7413, 0.25], ["N", "4g", 0.2336, 0.0665, 0.0824], ["N", "4g", 0.339, 0.2758, 0.9984], ["N", "4g", 0.3481, 0.3204, 0.3189], ["H", "4g", 0.1405, 0.002, 0.0819], ["H", "4g", 0.3353, -0.0219, 0.1419], ["H", "4g", 0.3271, 0.3989, 0.9374], ["H", "4g", 0.4442, 0.2435, 0.0616], ["H", "4g", 0.4513, 0.4111, 0.7735], ["S", "4g", 0.0411, 0.3338, 0.9003]], "relaxed_in": "r²SCAN+rVV10", "starting_structure": "a measured one from the Crystallography Open Database"}, "values": {"mean_charges_e": {"Cd": 1.06, "C": 0.94, "O": -1.24, "N": -1.37, "H": 0.51, "S": -0.25}, "charges_of_unlike_sites_e": {"C1": 1.08, "C2": 0.8, "N1": -1.32, "N2": -1.32, "N3": -1.47, "H1": 0.48, "H2": 0.51, "H3": 0.48, "H4": 0.49, "H5": 0.62}, "mean_basin_volumes_Å3": {"Cd": 17.3, "C": 9.6, "O": 19.7, "N": 18.5, "H": 2.7, "S": 26.6}}, "ground_state": {"method": "r²SCAN+rVV10", "program": "our DFT code", "energy_above_hull_meV_per_atom": 152, "magnetic_order": "none"}, "notes_on_the_results": {"notes": ["The remaining notes are on the crystal's structure and ground state.", "Its volume ends 6% smaller than in the measured structure from which it began. The calculation leaves out thermal and zero-point expansion."]}, "run_times": {"this_property": ["Our DFT code, r²SCAN+rVV10 single point with Bader charges (48 atoms, 84 k-points): 30 s on 16 vCPUs (Intel Xeon)."]}}